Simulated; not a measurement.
{"material": "amorphous SiO₂/largely crystalline HfO₂ with an oxide layer of 75% Sr and 25% Nd", "family": "dipole layers between amorphous silica and largely crystalline hafnia", "design": {"dopant": "Nd", "codopant": "Sr", "share": 75}, "added_cations_1e14_per_cm2": {"Nd": 1.81, "Sr": 5.44}, "method": "Learned potentials made this structure. NEP89 quenched the two films, and PET-MAD relaxed them, and then, with every mass set to 25 u, melted the middle of the stack at 5000 K, held it at 3200 K for 4.5 ps, cooled it to 1400 K in 9 ps and then to 100 K, and relaxed it. r²SCAN in our DFT code at 500 eV (PAW, Γ point, dipole correction) then relaxed it for up to 12 steps, towards 0.12 eV/Å. Atoms tagged 0 stayed where the potentials put them, and those tagged 2 moved as one body. The undoped stacks' and crystalline oxides' values were calculated beforehand in our DFT code, with the same PAW files. A threshold shift is the vacuum step of a blank, which is the same stack with a layer of HfO₂, less this stack's. The learned potential is poor for open 4f shells, so it melted La in place of Nd, and only the DFT relaxation tells the two apart. There Nd is trivalent, with its 4f electrons held in the core, so their levels are left out of the gap.", "check_against_measurements": "This method missed its check: for six elements, differences between mean shifts were 0.32 V off, where 0.25 was allowed and predicting no change gives 0.44. That supports a large change's direction, and not its size. The other quantities are unchecked. No measured shift was compared for Nd. Measured with Sr alone, in other stacks: the most negative of five caps of unknown dose (Kirsch et al., Applied Physics Letters, 2008), whose shifts were 0.25 to 0.6 V in size (Sivasubramani et al., VLSI Symposium 2007).", "limits": "There is no silicon channel, gate metal or fixed charge, and the layer was put at the interface by hand. The potentials have no explicit long-range electrostatics. PET-MAD's energies favour large dipoles more than r²SCAN's do, so it probably exaggerates differences between layers. The slab's free faces can set its gap. The melt's height is fixed by an assumed volume for each oxide, which the added thickness mostly repeats.", "note": "This is one small glass. Its step scatters from glass to glass by 0.6 to 1.2 V, depending on the layer, so only the mean of many is a prediction. A state's shares are as our DFT code divides it among the atoms, and another division would give other shares.", "caution": "Some of these results are doubtful; see the notes after them.", "zero_of_the_shifts": "The blank only adds HfO₂ to HfO₂, which should shift nothing, yet its vacuum step lies 0.26 ± 0.05 V from that of the stack with no layer, for an unknown cause. So the zero of these shifts is unsure by about that much, and those from the blank were mostly more negative than the measured ones.", "threshold_shift_of_all_cells_V": {"mean": -0.955, "standard_error": 0.083, "cells": 128, "mean_from_the_stack_with_no_layer": -0.69}, "r2SCAN": {"vacuum_step_hafnia_less_silica_eV": -0.592, "slab_gap_eV": 4.175, "highest_filled_state_shares": {"Si": 0.0, "O": 0.95, "Hf": 0.05, "Sr": 0.0, "Nd": 0.0}, "lowest_empty_state_shares": {"Si": 0.04, "O": 0.56, "Hf": 0.07, "Sr": 0.1, "Nd": 0.23}, "threshold_shift_V": -1.102, "largest_force_left_eV_per_angstrom": 0.241, "dopants": {"Nd": {"effective_coordination_number": 4.57, "oxygen_bond_angstrom": 2.329, "share_of_its_oxygens_on_Si": 0.9, "share_of_its_oxygens_on_Hf": 0.1}, "Sr": {"effective_coordination_number": 5.25, "oxygen_bond_angstrom": 2.519, "share_of_its_oxygens_on_Si": 0.68, "share_of_its_oxygens_on_Hf": 0.43}}, "Si_O_Si_bridges": 40, "oxygens_on_one_Si": 16, "O_O_bonds": 0}, "structure_from_the_learned_potentials": {"cell_angstrom": [10.5, 10.5, 29.0], "elements": "Si O O O O O Si O O O O O Si Si O Si O O O Si O O O Si O Si Si Si O O Si Si O Si Si Si O O O Si Si O Si O O Si O O O O O Si O Si O O O O Si O Si O Si O O O O O O O O O O O O O O O Hf Hf O O O O O Hf Hf Hf Hf O O O O O O O Hf O Hf Hf O Hf O Hf Hf O O O O O Hf O O O O O O Hf O O O Hf O O Hf Hf O Hf O O Hf O Hf Hf O Hf O O O O O O Hf Hf O Sr O Sr Nd Sr Sr Sr O O O O Sr Nd O O O", "tags": "11011111001111111000010010000111011000100000100000101010101000101110011111122212122121211121221121222221222111211212211212111112221221221112221111111111111111111", "positions_angstrom": [[0.339, 0.68, 11.098], [2.278, 5.529, 10.375], [5.498, 1.942, 7.682], [5.819, 8.167, 12.055], [9.505, 5.46, 11.628], [3.486, 7.842, 9.98], [2.509, 6.819, 9.329], [6.505, 3.504, 15.253], [8.62, 5.064, 6.582], [3.021, 6.167, 7.888], [4.142, 0.918, 12.286], [8.306, 5.18, 16.399], [6.868, 8.61, 10.921], [7.452, 4.778, 15.049], [1.964, 8.629, 16.313], [1.965, 5.189, 14.87], [8.227, 7.631, 10.935], [2.45, 4.68, 5.679], [6.457, 4.384, 7.911], [3.416, 8.642, 6.143], [3.221, 0.674, 7.322], [8.397, 5.76, 9.079], [1.993, 8.897, 6.939], [6.089, 3.212, 6.86], [8.691, 4.434, 13.98], [8.752, 9.887, 7.204], [2.376, 6.126, 6.373], [6.188, 8.374, 7.694], [5.011, 3.895, 5.856], [4.135, 1.473, 9.765], [3.384, 4.541, 10.949], [5.716, 4.425, 11.289], [9.232, 0.253, 5.905], [8.313, 6.033, 10.67], [9.71, 5.518, 13.269], [0.744, 7.982, 7.466], [3.233, 3.182, 7.675], [9.786, 8.64, 7.377], [1.027, 7.456, 8.977], [7.53, 5.58, 7.698], [8.826, 3.444, 6.483], [0.48, 1.343, 7.522], [0.002, 1.269, 5.962], [3.533, 9.895, 5.113], [2.749, 3.105, 11.378], [3.462, 3.5, 6.075], [7.404, 2.807, 6.012], [4.726, 8.61, 7.076], [8.807, 0.345, 8.523], [3.287, 2.171, 5.168], [7.738, 8.718, 16.221], [3.953, 1.818, 8.224], [1.961, 0.683, 10.863], [2.821, 0.724, 5.716], [4.403, 4.936, 12.227], [9.991, 2.781, 5.556], [6.879, 5.494, 11.157], [9.069, 2.975, 8.025], [2.568, 8.236, 14.865], [6.768, 6.92, 7.276], [9.789, 1.638, 8.582], [0.836, 6.633, 6.535], [3.244, 1.572, 11.166], [7.237, 9.408, 7.03], [6.243, 3.015, 11.781], [10.478, 9.688, 10.62], [10.183, 1.847, 10.113], [3.229, 7.18, 5.462], [1.272, 0.677, 5.202], [1.213, 5.258, 16.328], [6.453, 6.003, 14.664], [6.319, 8.656, 9.329], [8.848, 8.872, 20.17], [8.824, 5.271, 20.168], [8.814, 1.804, 20.253], [9.969, 5.307, 23.838], [1.912, 5.312, 23.877], [7.48, 3.564, 22.069], [2.306, 1.772, 18.672], [0.764, 0.057, 23.458], [6.356, 0.205, 18.096], [10.006, 3.556, 21.881], [1.913, 8.806, 23.877], [3.601, 8.759, 20.089], [4.713, 5.318, 23.819], [10.219, 0.044, 19.751], [3.344, 8.811, 22.343], [10.213, 3.5, 19.793], [2.131, 5.302, 18.471], [8.85, 0.165, 18.227], [4.715, 1.818, 23.821], [0.872, 1.788, 20.117], [10.006, 7.058, 21.881], [4.755, 7.063, 21.861], [0.879, 8.851, 19.93], [6.103, 5.302, 20.01], [8.597, 5.314, 22.365], [1.064, 3.379, 18.164], [8.596, 1.814, 22.365], [0.764, 7.059, 23.46], [7.482, 7.066, 22.07], [6.005, 0.066, 23.453], [4.714, 8.816, 23.817], [2.265, 8.844, 18.376], [0.765, 3.558, 23.46], [2.226, 0.058, 22.059], [4.754, 3.562, 21.864], [0.988, 7.081, 18.243], [8.772, 7.128, 18.315], [6.173, 6.658, 17.9], [6.006, 3.565, 23.452], [8.899, 3.381, 18.238], [6.066, 1.808, 20.056], [7.154, 5.316, 23.882], [3.583, 1.846, 20.21], [2.228, 3.562, 22.062], [9.969, 8.815, 23.837], [4.983, 10.485, 19.675], [3.506, 6.888, 18.112], [1.915, 1.808, 23.877], [1.532, 8.6, 13.664], [6.006, 7.066, 23.45], [6.368, 3.561, 18.185], [3.579, 3.621, 18.167], [4.935, 6.98, 19.603], [7.584, 5.299, 18.479], [0.72, 5.066, 13.759], [3.345, 1.811, 22.345], [7.156, 1.818, 23.887], [7.478, 0.068, 22.071], [4.949, 3.602, 19.744], [7.153, 8.817, 23.883], [3.344, 5.313, 22.345], [7.608, 8.979, 18.206], [2.225, 7.061, 22.058], [8.596, 8.817, 22.364], [6.094, 8.714, 19.615], [0.809, 5.262, 19.955], [3.531, 5.288, 20.158], [4.753, 0.064, 21.864], [9.973, 1.808, 23.834], [10.004, 0.055, 21.878], [10.164, 7.126, 19.795], [7.496, 1.823, 18.672], [1.105, 0.158, 18.175], [10.01, 7.324, 16.214], [7.516, 9.998, 11.429], [4.768, 5.117, 16.378], [9.799, 9.045, 12.593], [6.759, 1.311, 10.236], [3.438, 8.976, 11.984], [10.116, 3.401, 16.147], [4.7, 4.297, 9.972], [2.997, 3.974, 14.847], [10.379, 0.815, 12.619], [3.578, 0.102, 18.24], [4.766, 2.719, 13.791], [6.281, 8.213, 14.474], [9.346, 6.98, 13.825], [2.825, 6.573, 14.767], [4.072, 8.798, 14.569]]}, "structure_after_r2SCAN": {"cell_angstrom": [10.5, 10.5, 29.0], "elements": "Si O O O O O Si O O O O O Si Si O Si O O O Si O O O Si O Si Si Si O O Si Si O Si Si Si O O O Si Si O Si O O Si O O O O O Si O Si O O O O Si O Si O Si O O O O O O O O O O O O O O O Hf Hf O O O O O Hf Hf Hf Hf O O O O O O O Hf O Hf Hf O Hf O Hf Hf O O O O O Hf O O O O O O Hf O O O Hf O O Hf Hf O Hf O O Hf O Hf Hf O Hf O O O O O O Hf Hf O Sr O Sr Nd Sr Sr Sr O O O O Sr Nd O O O", "tags": "11011111001111111000010010000111011000100000100000101010101000101110011111122212122121211121221121222221222111211212211212111112221221221112221111111111111111111", "positions_angstrom": [[0.254, 0.552, 11.094], [2.021, 5.367, 10.224], [5.498, 1.942, 7.682], [5.689, 8.228, 12.072], [9.119, 5.279, 11.544], [3.443, 7.601, 10.132], [2.435, 6.723, 9.335], [6.498, 2.83, 15.112], [8.62, 5.064, 6.582], [3.021, 6.167, 7.888], [4.032, 0.87, 12.272], [7.628, 4.936, 16.29], [6.733, 8.653, 10.92], [6.97, 4.347, 14.918], [1.326, 8.317, 16.127], [1.406, 4.857, 14.74], [8.073, 7.637, 10.952], [2.45, 4.68, 5.679], [6.457, 4.384, 7.911], [3.416, 8.642, 6.143], [3.221, 0.674, 7.322], [8.367, 5.796, 9.062], [1.993, 8.897, 6.939], [6.089, 3.212, 6.86], [8.298, 4.297, 13.901], [8.752, 9.887, 7.204], [2.376, 6.126, 6.373], [6.188, 8.374, 7.694], [5.011, 3.895, 5.856], [4.082, 1.429, 9.758], [3.148, 4.447, 10.856], [5.467, 4.497, 11.215], [9.232, 0.253, 5.905], [8.062, 6.051, 10.614], [9.296, 5.366, 13.166], [0.744, 7.982, 7.466], [3.233, 3.182, 7.675], [9.786, 8.64, 7.377], [1.023, 7.473, 8.97], [7.53, 5.58, 7.698], [8.826, 3.444, 6.483], [0.48, 1.343, 7.522], [0.002, 1.269, 5.962], [3.533, 9.895, 5.113], [2.586, 2.996, 11.327], [3.462, 3.5, 6.075], [7.404, 2.807, 6.012], [4.726, 8.61, 7.076], [8.807, 0.345, 8.523], [3.287, 2.171, 5.168], [7.013, 8.28, 16.062], [3.953, 1.818, 8.224], [1.882, 0.545, 10.844], [2.821, 0.724, 5.716], [4.118, 4.974, 12.111], [9.991, 2.781, 5.556], [6.536, 5.639, 10.922], [9.069, 2.975, 8.025], [2.066, 7.903, 14.745], [6.768, 6.92, 7.276], [9.789, 1.638, 8.582], [0.836, 6.633, 6.535], [3.141, 1.484, 11.124], [7.237, 9.408, 7.03], [6.095, 3.163, 11.789], [10.364, 9.575, 10.605], [10.172, 1.784, 10.126], [3.229, 7.18, 5.462], [1.272, 0.677, 5.202], [0.527, 4.827, 16.122], [5.744, 5.316, 14.462], [6.225, 8.648, 9.325], [7.91, 8.486, 19.963], [7.908, 4.845, 19.996], [7.871, 1.406, 20.035], [9.007, 4.903, 23.636], [0.95, 4.908, 23.675], [6.518, 3.16, 21.867], [1.411, 1.399, 18.493], [-0.198, -0.347, 23.256], [5.467, -0.251, 17.922], [9.044, 3.152, 21.678], [0.951, 8.402, 23.675], [2.666, 8.346, 19.852], [3.752, 4.914, 23.617], [9.266, -0.325, 19.544], [2.382, 8.407, 22.14], [9.307, 3.108, 19.604], [1.295, 4.887, 18.29], [7.951, -0.224, 18.006], [3.753, 1.414, 23.618], [-0.047, 1.391, 19.917], [9.044, 6.654, 21.679], [3.793, 6.659, 21.658], [-0.042, 8.509, 19.74], [5.196, 4.928, 19.763], [7.635, 4.91, 22.163], [0.184, 3.002, 17.989], [7.635, 1.41, 22.162], [-0.198, 6.655, 23.257], [6.52, 6.662, 21.867], [5.043, -0.338, 23.25], [3.752, 8.412, 23.614], [1.38, 8.556, 18.192], [-0.196, 3.154, 23.257], [1.264, -0.346, 21.857], [3.792, 3.158, 21.662], [0.26, 6.724, 18.087], [8.03, 6.728, 18.165], [5.485, 6.489, 17.788], [5.045, 3.161, 23.25], [8.021, 2.994, 18.036], [5.162, 1.434, 19.795], [6.192, 4.912, 23.68], [2.671, 1.456, 20.026], [1.267, 3.158, 21.86], [9.007, 8.41, 23.634], [4.097, 10.117, 19.485], [2.799, 6.313, 17.874], [0.954, 1.404, 23.675], [1.175, 8.351, 13.458], [5.045, 6.662, 23.247], [5.486, 3.233, 17.941], [2.708, 3.199, 17.984], [4.056, 6.614, 19.445], [6.775, 4.931, 18.317], [0.308, 4.875, 13.514], [2.384, 1.407, 22.143], [6.195, 1.414, 23.685], [6.516, -0.336, 21.868], [4.058, 3.212, 19.546], [6.192, 8.413, 23.681], [2.383, 4.909, 22.142], [6.69, 8.478, 18.08], [1.264, 6.657, 21.856], [7.634, 8.413, 22.161], [5.18, 8.352, 19.54], [-0.107, 4.875, 19.74], [2.61, 4.876, 19.989], [3.791, -0.34, 21.662], [9.012, 1.404, 23.631], [9.043, -0.35, 21.676], [9.371, 6.75, 19.632], [6.604, 1.419, 18.407], [0.201, -0.221, 17.959], [9.293, 6.967, 16.111], [7.421, 10.03, 11.374], [4.04, 4.84, 16.345], [9.564, 8.951, 12.546], [6.784, 1.453, 10.315], [3.195, 8.937, 11.992], [9.321, 2.928, 15.976], [4.483, 4.212, 9.903], [2.51, 3.703, 14.707], [10.266, 0.684, 12.608], [2.7, -0.246, 18.051], [4.518, 2.707, 13.718], [5.741, 7.622, 14.347], [8.906, 6.845, 13.68], [2.259, 6.252, 14.749], [3.611, 8.391, 14.507]]}, "notes_on_the_results": {"known_limit": "Where our DFT code holds a lanthanide's 4f shell in the core, it uses pslibrary's PAW files with an added f projector. That projector was set by agreement with VASP, so a repeat in VASP isn't wholly independent. "}, "run_times": ["melt and quench of 2 cells with the learned potential PET-MAD, 64 runs (161 atoms): 1,930 to 5,712 s each on 4 vCPUs (AMD EPYC, Intel Xeon).", "r²SCAN relaxation in our DFT code, 128 runs (161 atoms): 146 to 1,354 s each on 16 vCPUs (AMD EPYC, Intel Xeon).", "HSE06 single point in our DFT code, 4 runs (161 atoms): 535 to 1,103 s each on 16 vCPUs (AMD EPYC, Intel Xeon)."]}